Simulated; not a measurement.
{"formula": "Ba3SrTa2O9", "space_group": "P6_3/mmc", "property": "barrier to an ion's migration", "of": {"ion": "Ba", "charge": 2, "mechanism": "interstitial", "path": "the easiest"}, "method": {"name": "HSE06 in a supercell, on paths from nudged elastic bands in the learned potential PET-MAD", "program": "The DFT code, with UPET 0.3.1 and ASE 3.30 for the paths", "known_error": "In our tests on 21 barriers of charged defects in insulators, nearly all of them vacancies, HSE06 missed the measured one by 0.16 eV on average and was too low in 17, where r²SCAN missed by 0.13 eV."}, "notes": ["The barrier is the least energy, above the lowest form of one isolated interstitial, at which the hops that were found join into an endless path. The energy to make the interstitial, its binding to other defects, and zero-point motion are left out.", "The supercell has 90 atoms and repeats every 10.4 Å, with the crystal's lattice held. The interstitial is made by adding Ba²⁺, against a uniform background charge, so no polaron goes with it. The lattice is r²SCAN's, and HSE06's own could give another barrier. The potential has no notion of charge, so its own energies may be those of another charge.", "The potential's own figures and the hops' lengths come from structures that the learned potential PET-MAD relaxed and DFT didn't. The potential was trained on r²SCAN, and has no notion of charge.", "HSE06 samples the supercell's whole zone with one special k-point.", "An element's sites are numbered in the order in which the structure lists them.", "The search follows a limited number of forms and hops, and can miss a lower path.", "Fixed settings of the search for hops, unless a run says otherwise: BFGS relaxes the defect's forms to 0.015 eV/Å or for 150 steps, whichever comes first. Each hop is first relaxed halfway along, in up to 5 of the roomiest ways past the atoms in between. Only hops that may bear on a barrier, and a few more, get a band, by one of those ways. Another way gets one only if its middle lies below that band's top, so a lower way can be missed. A band starts with 5 to 9 images between its ends, and has springs of 1 eV/Å² and the improved tangent. FIRE moves it to 0.3 eV/Å or for 25 steps, and then, with its top image climbing and looser limits for the others, to 0.04 eV/Å or for 80 steps. A band that passes a resting place is split there. A top image that hasn't settled is then moved on its own, by BFGS. A hop is given up if its ends relax to other places, if over 0.12 eV/Å is left on its top image, or if an atom jumps over 2.2 Å between images. In a larger cell BFGS relaxes each form and saddle to 0.01 eV/Å or for 110 steps, with a saddle kept from moving along its unstable mode, or along its band if none is found. It counts as lost there if its fastest atom's distance to one of its 4 nearest neighbours changes by over 0.3 Å. Any band still running 120 minutes into the search is stopped, and so is any relaxation at 180 minutes.", "Fixed settings of the denser bands in PET-MAD: up to 12 hops that still have no saddle, and may decide the easiest path or the barrier that was asked for, get such bands from two starts, and keep the lower. Those have 7 to 35 images between their ends, whatever number the run has set, and springs of 5 eV/Å². FIRE moves them whole for up to 250 steps, and only then do their top images climb, by BFGS. They are given up 220 minutes into the search, and in this potential the search's other two limits on time are 180 minutes longer than usual.", "Fixed settings of DFT's correction of a hop: it takes up to 10 quasi-Newton steps, which start from the potential's force constants and move no atom over 0.2 Å. They end once the next is predicted to change the energy by under 0.02 eV, or 0.06 after the last that is allowed, and that change is added. A saddle whose first forces reach 0.15 eV/Å (rms) is also tested by a step off it, if any step is left. HSE06 takes its own such steps after the semilocal functional's, from that one's geometry and force constants wherever it has settled the cell.", "The values leave out spin–orbit coupling.", "The remaining notes are on the crystal's structure and ground state.", "A real form can lie above another if it is made at high pressure or temperature. DFT can also misrank two forms, as r²SCAN puts rutile above anatase, and hcp Co above bcc.", "In a wide-gap oxide of Ti, V, Nb, Ta, Mo or W, the gap in r²SCAN is typically 0 to 15% below the measured edge of absorption, by our tests."], "caution": "Some of these results are doubtful; see the notes after them.", "values": {"barrier_eV": 0.45, "hops_calculated_in_DFT": [{"between": "two like forms of the interstitial", "atoms_move_by_Å": [2.92, 1.58, 1.58], "saddle_above_the_lowest_form_eV": 0.45}, {"between": "two like forms of the interstitial", "atoms_move_by_Å": [4.13, 1.58, 1.58], "saddle_above_the_lowest_form_eV": 0.45}, {"between": "two like forms of the interstitial", "atoms_move_by_Å": [3.52, 1.58, 1.58], "saddle_above_the_lowest_form_eV": 0.45}, {"between": "two like forms of the interstitial", "atoms_move_by_Å": [3.98, 1.58, 1.58], "saddle_above_the_lowest_form_eV": 0.45}], "neighbours_of_the_ion_that_moves_farthest": {"at_the_limiting_saddle": "5 O at 2.47 to 2.84 Å and 1 Sr at 2.93 Å", "nearest_other_atom_there": "O at 3.01 Å", "nearest_O_there_had_they_not_moved": "2.00 to 3.32 Å"}, "by_the_learned_potential_alone": {"barrier_without_size_correction_eV": 0.51, "energies_along_the_limiting_hop_without_size_correction_eV": [0.06, 0.22, 0.36, 0.47, 0.51, 0.5, 0.4, 0.23, 0.06], "limiting_hop_bows_by_Å": 0.6}}, "structure": {"cell": {"a": 6.025, "c": 15.852}, "sites": [["Ba", "2b", 0, 0, 0.25], ["Ba", "4f", "1/3", "2/3", 0.1237], ["Sr", "2a", 0, 0, 0], ["Ta", "4f", "1/3", "2/3", 0.6564], ["O", "6h", 0.5178, 0.0356, 0.25], ["O", "12k", 0.1731, 0.3462, 0.6021]], "relaxed_in": "r²SCAN", "starting_structure": "a calculated one from the Materials Project"}, "ground_state": {"method": "r²SCAN", "program": "dft", "energy_above_hull_meV_per_atom": 15, "magnetic_order": "none"}, "notes_on_the_results": {"notes": ["In PET-MAD the perfect supercell is slightly unstable: relaxed from small random shifts, its atoms end up to 0.32 Å from their sites, and its energy falls by 7.7 meV per atom, or 0.70 eV in all. The hops are those of the distorted supercell, with one of each kind standing for the rest, though sites that should be alike differ by 0.06 eV.", "As the potential relaxes it in this supercell, without DFT, the interstitial is a pair of Ba atoms 3.07 Å apart, in place of one on a site of Ba2.", "The path also needs 1 other kind of hop, with a lower saddle, which this calculation left to the potential. The path that was followed crosses the crystal along c. With other hops, which only the potential followed here and puts no higher than the limiting one, a path crosses the crystal in all three directions.", "The barrier isn't corrected for the strain between the defect and its periodic copies, which is often worth 0.1 eV. The potential's correction, from a cell of 270 atoms (18.1 Å), wasn't applied, since not every form and saddle could be followed into that cell.", "For comparison, r²SCAN by the DFT code puts the limiting saddle 0.54 eV above the same form of the interstitial, in the same supercell, where HSE06 has 0.45.", "On the interstitial as r²SCAN had relaxed it, HSE06 found forces of 0.14 eV/Å (rms), and took 1 step, which moved atoms by up to 0.09 Å. On the saddle as r²SCAN had relaxed it, HSE06 found forces of 0.13 eV/Å (rms), and took 1 step, which moved atoms by up to 0.06 Å.", "Of 11 candidate hops, the potential has a finished band for 8. With no correction for the cell's size, it has the limiting hop's top at 0.51 eV. The lowest hops that this calculation left to the potential are one in which 3 atoms move together, by 1.50, 1.50 and 1.06 Å, with its top at 0.17 eV; one in which 3 atoms move together, by 1.50, 1.50 and 1.44 Å, at 0.17 eV; one in which 4 atoms move together, by 3.65, 3.00, 1.50 and 1.50 Å, at 0.95 eV. Those with no finished band include one of 0.98 Å along ⟨2 −1 0⟩, whose roughly relaxed middle lies at 0.08 eV.", "HSE06's barrier was sought only for the easiest path. In the semilocal functional, the easiest path takes 0.54 eV, and joining hops into one network in all three directions takes 0.54 eV, by a calculation that rests partly on structures which only the potential relaxed.", "In the supercell the potential has 0.54 eV for the saddle that limits its own easiest path, and on the same structures, with no atom moved, a second potential, PET-OMat, has 0.80 eV.", "The remaining notes are on the crystal's structure and ground state.", "The crystal lies 15 meV per atom above another structure of this formula, a measured one (COD 2020162) in space group P6_3/m."]}, "run_times": {"this_property": ["HSE06 single point, 11 runs: from 13 s (30 atoms, 9 k-points) to 90 s (91 atoms, 1 k-point, charged cell) on 16 vCPUs (AMD EPYC), summing to 12 min.", "r²SCAN single point, 11 runs: from 10 s (30 atoms, 9 k-points) to 41 s (91 atoms, 1 k-point, charged cell) on 4 vCPUs (AMD EPYC), summing to 6.1 min.", "The learned potential PET-MAD, relaxations and nudged elastic bands for an interstitial's hops, then single points of the smaller cell in PET-OMat (91 atoms, at least 8 paths, minima and saddles relaxed again with 271 atoms): 18 min on 16 vCPUs (AMD EPYC).", "The learned potential PET-MAD, finite-difference Hessian to precondition DFT's steps, 5 runs (91 atoms): 1.8 to 2.7 min each on 4 vCPUs (AMD EPYC), summing to 11 min.", "Together these used 9.3 vCPU-hours."]}}